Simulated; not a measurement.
{"formula": "La2AlGe2", "space_group": "C2/c", "property": "Bader charges", "method": {"name": "r²SCAN, with Bader's analysis of the density", "program": "our DFT code", "known_error": "In our tests on over 100 crystals, our DFT code's and VASP's mean charges of an element differed by 0.01 e in the median, and by about 0.3 e at most, in perchlorates, where our DFT code's match a calculation with all the electrons."}, "notes": ["A Bader charge is not an oxidation state: in a salt it's usually smaller, and in an alloy it also counts how the atoms share the space.", "Our own script averages the atoms' charges, and gives any maximum of the density on a bond between two like atoms of a non-metal or metalloid to those atoms.", "Electrons between the atoms, as in an electride, count as an atom's unless the density has a maximum there."], "caution": "The crystal's structure or ground state is in some doubt; see the notes after the results.", "values": {"mean_charges_e": {"La": 1.31, "Al": 0.51, "Ge": -1.56}, "mean_basin_volumes_Å3": {"La": 24.1, "Al": 18.4, "Ge": 28.1}}, "structure": {"cell": {"a": 10.604, "b": 5.965, "c": 8.025, "beta": 104.54}, "sites": [["La", "8f", 0.1468, 0.1268, 0.1472], ["Al", "4e", 0, 0.6448, 0.25], ["Ge", "8f", 0.1329, 0.3733, 0.4975]], "relaxed_in": "r²SCAN", "starting_structure": "a calculated one, made by putting other elements into a structure from the Materials Project or the Crystallography Open Database and relaxing it with the learned potential PET-OMat"}, "ground_state": {"method": "r²SCAN", "program": "our DFT code", "energy_above_hull_meV_per_atom": 58, "magnetic_order": "ferromagnetic"}, "notes_on_the_results": {"notes": ["The remaining notes are on the crystal's structure and ground state.", "Learned potentials relaxed some other structures of this formula and put them higher, and DFT didn't calculate them, so one may still be lower.", "DFT often gives a metal weak moments that the real one lacks, so this one's may not be real."]}, "run_times": {"this_property": ["Our DFT code, r²SCAN single point with Bader charges (10 atoms, 400 k-points, spin-polarised): 53 s on 16 vCPUs (AMD EPYC)."]}}